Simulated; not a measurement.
{"formula": "CaPdTe", "space_group": "P6_3/mmc", "property": "relaxed structure and formation energy", "method": {"name": "r²SCAN", "program": "our DFT code", "known_error": "On compounds other than oxides and halides in our tests, it missed measured formation enthalpies by 0.06 eV per atom and volumes by 1.6% on average. Its competing phases and elements may have used any of our builds. Put on one zero, their energies agreed within 0.13 meV per atom in nine of ten, but about one magnetic run in fifty ended in another state."}, "notes": ["A learned potential took the relaxation's first steps, and DFT finished it. No distortion of lower symmetry was looked for, except any that an order of spins or orbitals brings, so the crystal may be unstable against one.", "The values with spin–orbit coupling rest on a further run, with no atom moved. All the others leave it out. In our tests on six compounds, our DFT code and VASP differed by 0.01 eV per atom on average in the coupling's effect on the formation energy.", "The hull is built from a list of measured and predicted phases of these elements, in the same method. Most of those were relaxed by a learned potential and then loosely by DFT, which in a few left the potential's cell as it was.", "In our tests the cohesive energies of 22 transition metals missed by 0.4 eV per atom on average, and a compound carries its elements' errors in proportion.", "The formation energy is relative to fcc Ca, fcc Pd (ferromagnetic in r²SCAN, unlike the real metal; the moments lower that metal by about 10 meV per Pd atom) and trigonal Te.", "Our list of phases has no other structure of this formula, so none was compared."], "caution": "Some of these results are doubtful; see the notes after them.", "structure": {"cell": {"a": 4.58, "c": 7.959}, "sites": [["Ca", "2a", 0, 0, 0], ["Pd", "2c", "1/3", "2/3", 0.25], ["Te", "2d", "1/3", "2/3", 0.75]], "relaxed_in": "r²SCAN", "before_relaxation": {"source": "a calculated one, made by putting other elements into a structure from the Materials Project or the Crystallography Open Database and relaxing it with the learned potential PET-OMat", "space_group": "P6_3/mmc", "cell": {"a": 4.615, "c": 7.986}, "sites": [["Ca", "2a", 0, 0, 0], ["Pd", "2c", "1/3", "2/3", 0.25], ["Te", "2d", "1/3", "2/3", 0.75]]}}, "values": {"formation_energy_eV_per_atom": -1.205, "energy_above_hull_meV_per_atom": 79, "cohesive_energy_eV_per_atom": 4.02, "band_gap_eV": 0.0, "states_at_fermi_level_per_eV_per_atom": 0.004, "unenhanced_sommerfeld_coefficient_mJ_per_K2_per_mol_of_atoms": 0.009, "density_g_per_cm3": 6.29, "volume_Å3_per_atom": 24.1, "magnetic_order": "none", "formation_energy_with_spin_orbit_eV_per_atom": -1.194, "band_gap_with_spin_orbit_eV": 0.0, "states_at_fermi_level_with_spin_orbit_per_eV_per_atom": 0.004, "dimensions_of_bonding": 3, "is_polar": false, "nearest_neighbours_Å": {"Pd–Te": 2.64, "Ca–Pd": 3.31}, "neighbours": {"Ca": "6 Pd at 3.31 Å and 6 Te at 3.31 Å [CaTe₆ octahedron]", "Pd": "3 Te at 2.64 Å and 6 Ca at 3.31 Å [PdTe₃ trigonal plane]", "Te": "3 Pd at 2.64 Å and 6 Ca at 3.31 Å"}, "shortest_distances_of_other_pairs_Å": {"Ca–Ca": 3.98}, "lowest_mixture_of_other_formulas": [{"formula": "CaTe", "space_group": "Fm-3m", "share_of_atoms": 0.667, "formation_energy_eV_per_atom": -1.925, "structure_is_from": "the Materials Project"}, {"formula": "Pd", "share_of_atoms": 0.333}], "energy_above_that_mixture_meV_per_atom": 79}, "notes_on_the_results": {"notes": ["The states at the Fermi level are averaged over about 0.1 eV. The mesh of k-points doesn't resolve so few, so they and the Sommerfeld coefficient are only rough.", "Through its 6 Te, Ca shares faces with 2 Ca, edges with 6 Ca and 6 Pd, and corners with 12 Ca (Ca–Te–Ca 133°) and 6 Pd. Through its 3 Te, Pd shares edges with 6 Ca, and corners with 6 Ca and 6 Pd (Pd–Te–Pd 120°).", "No lower state came from starting with parallel spins.", "Any gap is under 0.05 eV, as the valence and conduction bands touch or nearly do.", "With spin–orbit coupling it has no gap, as the valence and conduction bands touch. Without it there is none, as they overlap by at least 0.02 eV.", "Its bands, in r²SCAN, touch or overlap only slightly, and that functional can close a real gap."]}, "run_times": {"relaxation_and_ground_state": ["The learned potential PET-MAD, first guess at the structure, which DFT may not use (6 atoms): 15 s on 4 vCPUs (Intel Xeon).", "Our DFT code, r²SCAN single point, 5 runs (6 atoms): from 6 s (75 k-points, spin-polarised) to 12 s (847 k-points) on 4 vCPUs (AMD EPYC), summing to 45 s.", "Our DFT code, r²SCAN relaxation (6 atoms, 320 k-points, 5 steps): 15 s on 4 vCPUs (AMD EPYC).", "Our DFT code, r²SCAN single point with band energies, 2 runs (6 atoms, 405 k-points): 11 s (bands at 9 k-points) and 24 s (bands at 138 k-points) on 4 vCPUs (AMD EPYC).", "Our DFT code, r²SCAN single point with band energies (6 atoms, 405 k-points, bands at 383 k-points): 10 s on 16 vCPUs (AMD EPYC).", "Our DFT code, r²SCAN single point with density of states (6 atoms, 196 k-points, 1,568-point k-mesh for the density of states): 10 s on 4 vCPUs (AMD EPYC).", "Our DFT code, r²SCAN+SOC single point with density of states (6 atoms, 196 k-points, 1,568-point k-mesh for the density of states): 35 s on 16 vCPUs (AMD EPYC).", "Our DFT code, r²SCAN+SOC single point with band energies (6 atoms, 196 k-points, bands at 10 k-points): 18 s on 4 vCPUs (AMD EPYC).", "Our DFT code, r²SCAN+SOC single point with band energies (6 atoms, 196 k-points, with a search for the band edges over many further k-points): 8 s on 16 vCPUs (AMD EPYC).", "Together these used 23 vCPU-minutes."]}}